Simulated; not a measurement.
{"formula": "AuBr", "space_group": "P4_2/ncm", "property": "band gap", "method": {"name": "HSE06, without phonons or spin–orbit coupling, but for the values that name the coupling", "program": "dft", "known_error": "In our tests on 150 semiconductors to which it gave 1 to 4 eV, HSE06 missed the measured gap by 0.3 eV on average, and was up to about 1 eV too narrow in ionic ones."}, "notes": ["The change that spin–orbit coupling makes to the gap is from HSE06 made self-consistent with it.", "In our tests on 16 gaps under 4 eV, HSE06 with the coupling was 0.2 eV narrower than measured on average, and it can be 1 eV narrower in an ionic crystal."], "structure": {"origin_choice": 2, "cell": {"a": 4.156, "c": 12.6}, "sites": [["Au", "4c", 0, 0, 0.5], ["Br", "4e", 0.25, 0.25, 0.1584]], "relaxed_in": "r²SCAN+rVV10", "starting_structure": "a measured one from the Crystallography Open Database"}, "values": {"band_gap_eV": 2.53, "gap_type": "direct", "valence_top_at": "Γ", "conduction_bottom_at": "Γ", "least_direct_gap_eV": 2.53, "band_gap_with_spin_orbit_eV": 2.46, "least_direct_gap_with_spin_orbit_eV": 2.46}, "ground_state": {"method": "r²SCAN+rVV10", "program": "dft", "energy_above_hull_meV_per_atom": 8, "band_gap_eV": 1.8, "band_gap_with_spin_orbit_eV": 1.72, "magnetic_order": "none"}, "notes_on_the_results": {"notes": ["The remaining notes are on the crystal's structure and ground state.", "An estimate puts this formula's other structure higher. It rests on a stored DFT result in the DFT code's r²SCAN+D4, shifted by a fit to the scale of the DFT code's r²SCAN+rVV10. Only the shift depends on a structure that a learned potential relaxed."]}, "run_times": {"this_property": ["HSE06 single point with band energies, 2 runs (8 atoms): 11 s (16 k-points, bands at 1 k-point) and 27 s (50 k-points, bands at 4 k-points) on 16 vCPUs (AMD EPYC).", "HSE06+SOC single point with band energies (8 atoms, 16 k-points, bands at 1 k-point): 58 s on 16 vCPUs (AMD EPYC).", "Together these used 26 vCPU-minutes."]}}